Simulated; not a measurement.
{"formula": "RbAuSe", "space_group": "Cmcm", "property": "point defect", "of": {"defect": "Au on Rb's site"}, "method": {"name": "r²SCAN+rVV10 supercell at one k-point, searched from several starting structures in PBEsol, corrected for its size, and set against HSE06's band edges", "program": "VASP 6.6.1, with our DFT code for the band edges and the permittivity, and pydefect 0.10.1 for the correction"}, "notes": ["Charges from +2 to −2 were calculated, in a supercell of 48 atoms whose images lie 12.6 Å apart. There, at one mean-value k-point, away from Γ, VASP relaxed 18 defect structures with PBEsol, and then, with r²SCAN+rVV10, the best at each charge that the defect held. A relaxation stops, often at its first step in the second functional, once it is predicted to gain under 4 meV more in the first or 8 meV in the second, and that gain is counted. One that runs out of steps may have up to 50 meV left. The size correction (after Kumagai and Oba) uses a static permittivity of 5.3 to 9.5 by axis.", "An electron that might trap itself beside it wasn't sought. Only the nearest neighbours are listed, so longer bonds may be left out.", "The remaining notes are on the crystal's structure and ground state.", "The gap in r²SCAN+rVV10 is typically 20 to 30% too narrow, by our tests.", "With spin–orbit coupling a gap in r²SCAN+rVV10 is usually too narrow, so it needn't be nearer the real one than the gap without."], "caution": "Some of these results are doubtful; see the notes after them.", "values": {"stable_charges": null, "transition_levels": null, "formation_energy_with_fermi_level_at_valence_band_top_eV": null, "formation_energy_with_fermi_level_in_mid_gap_eV": null}, "structure": {"cell": {"a": 6.719, "b": 8.348, "c": 6.688}, "sites": [["Rb", "4c", 0, 0.3686, 0.25], ["Au", "4a", 0, 0, 0], ["Se", "4c", 0, 0.788, 0.25]], "relaxed_in": "r²SCAN+rVV10", "starting_structure": "a measured one from the Crystallography Open Database"}, "ground_state": {"method": "r²SCAN+rVV10", "program": "our DFT code", "energy_above_hull_meV_per_atom": 0, "magnetic_order": "none"}, "notes_on_the_results": {"notes": ["The band edges are HSE06's, by our DFT code, 2.7 eV apart. Aligned by the mean electrostatic potential, HSE06's valence-band top lies 0.37 eV below r²SCAN+rVV10's, and its conduction-band bottom 0.19 eV above r²SCAN+rVV10's, whose gap is 2.10 eV with the supercell's settings. These values leave out spin–orbit coupling, which narrows the ground state's gap by 0.10 eV. Unless it is said below, a deep level stays put while those edges move, so its depth changes by that edge's shift.", "The defect's levels aren't settled, since at a charge of −2 the whole cell rearranged. Started from the same rearrangement, the perfect supercell gains nothing that matters in PBEsol, so the rearrangement is the defect's own, and reaches too far for this cell.", "The study goes on without counting those runs of the defect, so none of the numbers below is settled. As the Fermi level rises through the gap, the defect's charge goes from 0 to −2. (0/−2) lies 2.34 eV above the valence-band top and 0.31 eV below the conduction-band bottom. It takes more than one electron at once, but there the charge −1 lies 0.04 eV higher, so near that a negative U isn't shown.", "At a charge of 0, it has 4 Se at 2.48 to 3.60 Å, 6 Au at 2.97 to 3.85 Å and 2 Rb at 4.10 Å, where Rb had 5 Se at 3.43 to 3.59 Å, 6 Au at 3.50 to 3.91 Å and 2 Rb at 4.00 Å (of which 1 Se is now 4.29 Å away), and lies 0.6 Å off the site, and 2 Se atoms have moved 0.9 Å towards the defect's site. At a charge of −2, it has 4 Au at 2.88 to 3.91 Å, 3 Se at 3.43 to 3.72 Å and 2 Rb at 3.54 Å, where Rb had 5 Se at 3.43 to 3.59 Å, 6 Au at 3.50 to 3.91 Å and 2 Rb at 4.00 Å (of which 2 Au are now 4.36 to 4.40 Å away and 2 Se are now 3.63 to 4.23 Å away), and lies 0.6 Å off the site, and 2 Rb atoms have moved 0.7 to 0.8 Å towards the defect's site.", "Formation energy, not settled: 0.49 eV with the Fermi level in mid-gap (0.49 eV at the valence-band top and −0.13 eV at the conduction-band bottom), under the conditions of growth that favour the defect most, with chemical potentials, counted from the elements at 0 K, of 0.00 eV for Au and −2.13 eV for Rb, in equilibrium with elemental Au and solid RbAuSe₂ (structure by analogy). Under the conditions that favour it least, it costs 0.52 eV more. Where the energy is below zero, the defect would form until it had moved the Fermi level.", "At a charge of −2 the defect can capture a hole from the valence-band top, which frees 2.30 eV. Its luminescence isn't settled, since its levels aren't, so these numbers are only for information. The atoms then move, by 23.8 amu^½ Å in mass-weighted distance, and give 0.62 eV to phonons, so the emission peaks at 1.68 eV. Of that relaxation, 0.10 eV is the correction for the cell's size, mostly for the ions' polarisation beyond it. The motion and its forces are only those within the cell. By the forces that set off that motion, the phonons' mean energy is 8 meV, and so the Huang–Rhys factor is 82. That makes the band 0.16 eV wide at half its height in the cold, and 0.42 eV at 300 K. The two states' parabolas cross 1.1 eV up, which is the classical barrier to capture without light. Any error in HSE06's gap passes into these energies. This capture is at the level (−1/−2), 2.30 eV above the valence-band top and 0.35 eV below the conduction-band bottom. That isn't among the levels above, since the state at a charge of −1 misses being stable by 0.04 eV where it comes nearest. In that state, with one unpaired electron and 74% of the atoms' spin on three Au and one Se, it has 1 Se at 2.53 Å and 4 Au at 2.78 to 3.70 Å, where Rb had 5 Se at 3.43 to 3.59 Å, 6 Au at 3.50 to 3.91 Å and 2 Rb at 4.00 Å (of which 2 Rb are now 4.73 to 4.78 Å away, 2 Au are now 5.60 to 5.63 Å away and 4 Se are now 3.81 to 5.26 Å away), and lies 2.1 Å off the site.", "At a charge of −2 at least one starting structure didn't settle, or rearranged the whole cell, and is left out. Where Au has a partly filled d or f shell, its levels are less sure, since r²SCAN misplaces such a shell.", "These further numbers aren't settled. Another state at a charge of −2 isn't counted, since the whole cell rearranged. If it is counted, then by r²SCAN+rVV10's own states, at 0, −1 and −2, (0/−2) lies 0.38 eV below the conduction-band bottom. At a charge of +1 the search for a trapped hole found one that is bound by 0.09 eV, but only 23% of it lies on its leading atom. The distortion that traps the hole costs 0.33 eV, so that its light would peak at 2.23 eV."], "on_the_method": {"known_error": "This sort of defect wasn't checked systematically, but donors' levels deeper than 0.1 eV were 0.4 eV from measured ones on average, and anion vacancies' 0.6 eV; formation energies were 0.5 eV off for Schottky and Frenkel pairs, nearly all in halides, and a like calculation of neutral oxygen vacancies was 0.8 eV off."}}, "run_times": {"this_property": ["Our DFT code, r²SCAN single point, 2 runs (6 atoms): 6 s (60 k-points) and 6 s (192 k-points) on 4 vCPUs (AMD EPYC).", "Our DFT code, r²SCAN single point with band energies, 4 runs (6 atoms, 60 k-points): from 6 s to 8 s (both of those: bands at 16 k-points) on 4 vCPUs (AMD EPYC), summing to 29 s.", "Our DFT code, HSE06 single point with band energies (6 atoms, 64 k-points, bands at 3 k-points): 50 s on 16 vCPUs (AMD EPYC).", "Our DFT code, r²SCAN single point with band energies (6 atoms, 108 k-points, bands at 4 k-points): 8 s on 4 vCPUs (AMD EPYC).", "Our DFT code, r²SCAN DFPT Γ-point phonons, permittivity and Born charges with their ground state (6 atoms, 72 k-points, further k-points of its own for the field's response): 24 s on 16 vCPUs (AMD EPYC).", "pydefect, finite-size charge corrections, 25 runs: 2 to 4 s each on 4 vCPUs, summing to 65 s.", "Its runs, timed or not, include those on the perfect crystal, and any on an element, but not those behind its hull of competing phases."]}}